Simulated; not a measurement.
{"formula": "CoSb2", "space_group": "P2_1/c", "property": "plasma frequency and Fermi velocity", "method": {"name": "r²SCAN", "program": "The DFT code and BoltzTraP2 26.3.1", "known_error": "In our tests on 28 metals, its plasma frequencies missed the measured ones by 13% in the median and were mostly too high, most of all in the magnets Fe and FeSn, at 1.7 and 2.6 times the measured."}, "notes": ["BoltzTraP2 interpolated the bands from 650 irreducible k-points. The sums over the Fermi surface are at 300 K, without spin–orbit coupling. The plasma frequency is Drude's, unscreened. All electrons are taken to have one mean free path λ, which isn't calculated. Correlations that make electrons heavier are left out.", "The remaining notes are on the crystal's structure and ground state.", "r²SCAN puts the magnetic metals Cr, Fe and Co too low in energy beside many of their compounds, so one that has been made can seem unstable, most of all where that element is among its competing phases."], "caution": "Some of these results are doubtful; see the notes after them.", "structure": {"cell": {"a": 6.491, "b": 6.38, "c": 6.527, "beta": 116.97}, "sites": [["Co", "4e", 0.2307, 0, 0.2195], ["Sb", "4e", 0.1514, 0.6429, 0.3344], ["Sb", "4e", 0.3526, 0.1393, 0.6313]], "relaxed_in": "r²SCAN", "starting_structure": "a calculated one from the Materials Project"}, "values": {"plasma_frequency_eV": 0.97, "rms_fermi_velocity_1e5_m_per_s": 2.62, "resistivity_times_mean_free_path_1e-16_ohm_m2": 153, "lowest_plasma_frequency_eV": 0.82, "highest_plasma_frequency_eV": 1.18, "resistivity_times_mean_free_path_along_best_axis_1e-16_ohm_m2": 113, "resistivity_times_mean_free_path_along_worst_axis_1e-16_ohm_m2": 208}, "ground_state": {"method": "r²SCAN", "program": "dft", "energy_above_hull_meV_per_atom": 36, "magnetic_order": "none"}, "notes_on_the_results": {"notes": ["The plasma frequency is 1.18 eV at 10° from c, 0.89 at 10° from the normal to the bc plane and 0.82 along b, with a root mean square of 0.97. On their own k-mesh, these sums have 0.11 states per eV and atom at the Fermi level.", "The resistivity times λ is 113 × 10⁻¹⁶ Ω m² at 8° from c, 169 at 8° from the normal to the bc plane and 208 along b, with a harmonic mean of 153.", "In this method it has few carriers, whose number rests on a slight overlap of the bands, so these figures are only rough."]}, "run_times": {"this_property": ["r²SCAN single point with band energies, 5 runs (12 atoms, 180 k-points): from 9 s (bands at 96 k-points) to 41 s (bands at 650 k-points) on 16 vCPUs (AMD EPYC), summing to 2.2 min.", "BoltzTraP2, band interpolation and Boltzmann transport, 3 runs (12 atoms, 4 bands): from 2 s (96 irreducible k-points) to 5 s (650 irreducible k-points) on 4 vCPUs (AMD EPYC), summing to 10 s.", "Together these used 36 vCPU-minutes."]}}